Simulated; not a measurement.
{"material": "amorphous Zn₄₁In₃₂Si₂₇ oxide", "family": "amorphous oxide semiconductors", "design": {"base": "Zn", "second": "Si", "second_percent": 27, "third": "In", "third_percent": 32, "fourth": null, "fourth_percent": 0}, "nominal_atomic_percent": {"In": 13.17, "O": 58.85, "Si": 11.11, "Zn": 16.87}, "method": "One cell of this glass, which learned potentials quenched from the melt and DFT then relaxed. One cell's values scatter about the glass's. Springs kept the hot anions from pairing. So fast a quench leaves more disorder than a real glass has, and the composition may really crystallise or unmix. VASP then calculated the cells in r²SCAN+rVV10 at one k-point, without spin. A cell counts as relaxed if no force is over 0.15 eV/Å. A learned potential proposes how the ions follow a strain or a field, and directions in which it slides are pinned. That can leave one cell's modulus a fifth too high. The moduli are Voigt's averages, an upper bound. Neighbours are counted within 1.32 times the cation's usual distance to its three nearest anions, and their means are over the cations. The mean bond length averages each kind of bond's median. The formation energy is from the elements' crystals and molecules, whose runs had their own cutoff and k-meshes, with no correction. The electrons' responses are plain r²SCAN's. The spectrum is of independent electrons on a finer mesh, with the empty bands raised by HSE06's shift. Tauc's line is fitted where α is 30,000 to 200,000 per cm, and no gap is given where it ends well below the cells' lowest transitions. The index is at 633 nm, from ε∞ in a finite field, with that spectrum's dispersion.", "check_against_measurements": {"summary": "Against measurements on dense films and bulk glasses of oxides and oxynitrides, this method's mean error, and its root-mean-square error in a change, were: density 1% low and 5% (45 cases); Young's modulus 18% low and 21% (29 cases); index 1% high and 3% (34 cases); dielectric constant κ 3% low and 37% (76 cases); Tauc gap 13% low and 23% (31 cases, and 1 with no value). Over amorphous materials of all sorts, they were 1% high and 2% for 50 bond lengths, and 1% high and 13% for 53 coordination numbers. No formation energy or thermal conductivity was compared.", "properties": {"density": {"bar": "met", "least_change_taken_as_resolved": "12%"}, "Young's modulus": {"bar": "missed, with an error in a change of 21% (23% among films), against a bar of 11% and 64% for predicting no change", "least_change_taken_as_resolved": "26%"}, "refractive index": {"bar": "missed, with an error in a change of 4.1% among films, against a bar of 3.5% and 19% for predicting no change", "least_change_taken_as_resolved": "7%"}, "dielectric constant κ": {"bar": "missed, with an error in a change of 37% (45% among films), against a bar of 15% and 90% for predicting no change", "least_change_taken_as_resolved": "57%"}, "mean bond length": {"bar": "missed, with an error in a change of 2.7% among films, against a bar of 2% and 22% for predicting no change", "least_change_taken_as_resolved": "4%"}, "mean coordination number": {"bar": "missed, with an error in a change of 13% (15% among films), against a bar of 10% and 69% for predicting no change", "least_change_taken_as_resolved": "17%"}}}, "atoms_in_the_cell": {"In": 12, "O": 56, "Si": 11, "Zn": 16}, "density_g_per_cm3": 5.007, "youngs_modulus_gpa": 93.436, "mean_coordination": 4.692, "mean_bond_length_angstrom": 1.97, "formation_energy_ev_per_atom": -2.105, "bulk_modulus_gpa": 85.299, "shear_modulus_gpa": 35.461, "failures": [], "structure_from_the_learned_potential": {"cubic_cell_side_angstrom": 10.698, "positions_angstrom": {"In": [[0.031, 1.691, 1.077], [2.319, 5.076, 10.577], [6.524, 7.24, 3.576], [2.684, 10.651, 3.29], [7.103, 4.258, 5.391], [5.371, 4.828, 1.858], [0.914, 2.317, 8.956], [3.922, 3.988, 7.618], [9.813, 5.134, 3.869], [10.637, 1.853, 4.476], [5.989, 8.449, 7.109], [5.932, 1.074, 7.277]], "O": [[1.773, 1.813, 2.439], [6.594, 3.794, 3.36], [10.403, 7.304, 3.162], [6.923, 9.222, 3.161], [2.582, 3.592, 9.195], [10.569, 8.042, 5.694], [3.93, 6.157, 0.784], [7.083, 2.524, 6.481], [1.04, 3.756, 4.029], [7.449, 2.63, 9.882], [7.658, 0.253, 0.203], [2.109, 9.586, 1.665], [6.704, 6.691, 9.732], [10.437, 5.35, 5.937], [3.104, 9.593, 9.89], [3.655, 3.09, 3.801], [1.463, 0.783, 10.551], [10.145, 3.29, 7.688], [0.284, 3.598, 0.006], [4.53, 7.376, 8.269], [2.243, 6.736, 9.204], [5.476, 4.988, 6.551], [8.036, 8.351, 7.192], [2.95, 5.951, 6.769], [9.805, 1.408, 9.85], [9.64, 1.311, 2.726], [2.416, 4.449, 1.93], [1.411, 9.306, 4.269], [5.356, 3.019, 0.919], [7.95, 0.625, 8.181], [5.413, 4.105, 9.167], [9.618, 4.259, 2.055], [9.036, 3.252, 4.698], [1.924, 6.648, 4.251], [4.586, 10.548, 3.966], [5.516, 8.997, 0.497], [5.138, 1.499, 9.4], [1.924, 1.083, 5.035], [0.44, 6.097, 0.589], [0.52, 8.897, 10.49], [8.023, 6.124, 4.579], [6.878, 6.281, 1.658], [1.905, 0.917, 7.574], [6.697, 10.369, 5.627], [8.229, 5.145, 7.192], [5.443, 7.774, 5.293], [9.997, 0.499, 6.05], [8.575, 7.934, 0.651], [2.078, 3.354, 6.529], [2.276, 8.571, 7.206], [5.045, 10.052, 7.957], [8.708, 5.337, 10.609], [4.158, 1.975, 6.567], [4.718, 6.027, 3.467], [6.702, 1.103, 3.336], [10.433, 5.862, 8.495]], "Si": [[2.268, 3.268, 3.02], [2.562, 1.825, 6.337], [1.818, 9.896, 0.112], [9.84, 4.881, 7.417], [8.208, 1.158, 9.735], [6.205, 10.421, 4.048], [10.082, 4.826, 0.615], [7.729, 6.596, 0.282], [2.954, 7.223, 7.841], [0.75, 7.822, 4.322], [5.826, 2.803, 10.079]], "Zn": [[7.269, 9.4, 1.164], [8.911, 7.075, 6.101], [8.861, 2.062, 6.929], [5.25, 2.289, 3.36], [0.825, 9.811, 6.15], [2.969, 6.303, 2.615], [8.09, 2.478, 3.042], [6.67, 5.341, 8.333], [4.389, 6.194, 5.403], [4.85, 7.461, 10.31], [8.514, 10.059, 6.544], [10.416, 7.919, 1.33], [0.381, 7.313, 9.427], [1.626, 5.031, 5.579], [3.107, 10.122, 8.058], [5.05, 10.409, 10.101]]}}, "structure_relaxed_by_dft": {"cubic_cell_side_angstrom": 10.636, "positions_angstrom": {"In": [[0.085, 1.635, 1.036], [2.178, 5.054, 10.528], [6.493, 7.256, 3.643], [2.717, 10.539, 3.256], [6.975, 4.247, 5.3], [5.281, 4.94, 1.829], [0.909, 2.266, 8.845], [3.914, 3.94, 7.627], [9.787, 5.064, 3.856], [10.599, 1.766, 4.392], [6.141, 8.112, 7.555], [5.934, 1.012, 7.118]], "O": [[1.797, 1.764, 2.387], [6.538, 3.842, 3.268], [10.358, 7.247, 3.18], [7.028, 9.179, 3.159], [2.553, 3.556, 9.175], [10.518, 7.987, 5.716], [3.747, 6.222, 0.835], [6.971, 2.667, 6.581], [1.041, 3.692, 3.993], [7.405, 2.593, 9.898], [7.448, 0.11, 10.59], [1.979, 9.496, 1.667], [6.798, 6.82, 9.409], [10.414, 5.286, 5.903], [3.076, 9.36, 9.881], [3.69, 3.046, 3.735], [1.524, 0.751, 10.416], [10.058, 3.237, 7.647], [0.208, 3.556, 10.63], [4.397, 7.297, 8.392], [2.077, 6.699, 9.178], [5.41, 4.964, 6.555], [8.145, 8.35, 7.221], [2.912, 5.906, 6.772], [9.748, 1.311, 9.802], [9.587, 1.253, 2.652], [2.401, 4.408, 1.908], [1.467, 9.228, 4.294], [5.273, 3.04, 0.958], [7.937, 0.68, 8.028], [5.38, 4.161, 9.227], [9.432, 4.169, 2.052], [8.972, 3.158, 4.689], [1.912, 6.575, 4.284], [4.635, 10.397, 3.879], [5.453, 9.006, 0.602], [5.072, 1.545, 9.323], [1.973, 1.076, 4.948], [0.32, 6.024, 0.64], [0.432, 8.865, 10.4], [8.0, 6.065, 4.511], [6.715, 6.398, 1.514], [1.937, 0.797, 7.506], [6.819, 10.553, 5.443], [8.188, 5.141, 7.085], [5.676, 7.706, 5.552], [10.005, 0.495, 5.985], [8.556, 7.905, 0.588], [2.046, 3.267, 6.539], [2.273, 8.545, 7.196], [5.192, 9.925, 7.991], [8.523, 5.277, 10.54], [4.157, 1.93, 6.536], [4.683, 6.123, 3.511], [6.672, 1.105, 3.007], [10.324, 5.761, 8.506]], "Si": [[2.283, 3.218, 2.988], [2.572, 1.756, 6.289], [1.773, 9.792, 0.089], [9.778, 4.827, 7.362], [8.157, 1.135, 9.594], [6.259, 10.443, 3.91], [9.898, 4.757, 0.605], [7.629, 6.64, 0.157], [2.863, 7.166, 7.848], [0.757, 7.771, 4.351], [5.776, 2.805, 10.054]], "Zn": [[7.268, 9.314, 1.191], [8.832, 7.032, 6.051], [8.786, 2.099, 6.712], [5.228, 2.315, 2.967], [0.882, 9.747, 6.21], [2.888, 6.298, 2.643], [8.073, 2.537, 2.934], [6.692, 5.187, 8.28], [4.387, 6.296, 5.475], [4.322, 7.747, 10.414], [8.492, 10.006, 6.418], [10.371, 7.861, 1.354], [0.207, 7.318, 9.325], [1.656, 4.941, 5.567], [3.251, 10.03, 8.083], [5.386, 10.428, 10.044]]}}, "run_times": ["melt and quench on the learned potential PET-MAD-S 1.6 (with VASP's single points, to correct its pressure), 6 runs (95 to 102 atoms): 1,423 to 4,257 s each on 16 vCPUs (AMD EPYC, Intel Xeon).", "r²SCAN+rVV10 relaxation in VASP, 6 runs (95 to 102 atoms): 682 to 3,340 s each on 16 vCPUs (AMD EPYC, Intel Xeon).", "r²SCAN response to a field in VASP, 4 runs (95 to 102 atoms): 960 to 2,922 s each on 16 vCPUs (AMD EPYC, Intel Xeon).", "r²SCAN+rVV10 force constants in VASP, 4 runs (95 to 102 atoms): 1,051 to 2,031 s each on 16 vCPUs (AMD EPYC).", "r²SCAN+rVV10 elastic constants in VASP, 6 runs (95 to 102 atoms): 2,080 to 3,517 s each on 16 vCPUs (AMD EPYC, Intel Xeon).", "HSE06 levels in VASP, 4 runs (95 to 102 atoms): 254 to 343 s each on 16 vCPUs (AMD EPYC).", "r²SCAN optical spectrum in VASP, 4 runs (95 to 102 atoms): 1,023 to 1,832 s each on 16 vCPUs (AMD EPYC, Intel Xeon)."]}